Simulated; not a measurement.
{"material": "amorphous Ba₀.₉Al₀.₁O₁.₀₅ on 3C-SiC", "family": "amorphous insulators on silicon, germanium and other cubic channels", "design": {"channel": "3C-SiC", "host": "Ba", "guest": "Al", "share": 0.1, "nitrogen": 0}, "what": "one cell of amorphous Ba₀.₉Al₀.₁O₁.₀₅", "formula": "Al4Ba40O46", "method": "Quenched from the melt with the learned potential PET-MAD, which also gave the vibrations, and relaxed with its cell in r²SCAN (our DFT code). The gap with vibrations is from one snapshot, so its difference from the gap at rest is noisy. A gap is at Γ. It passes over one filled level for every 20 anions, and up to as many empty ones that are spread over fewer than ten atoms. Our DFT code is version 0.2.0, and VASP is version 6.6.1, in our patched build r10. PET-MAD gives forces in two ways, as the gradient of its energy and by a quicker direct prediction, which needn't agree with it. This cell was quenched with the gradient, and the glasses in the method's own check against measurements with the direct forces. The optical permittivity is from r²SCAN in VASP.", "check_against_measurements": {"summary": "This method failed its check, against internal photoemission from one group on 12 channels and photoemission from seven groups on silicon. Between channels, a change in the insulator's conduction edge over the channel's valence edge was 0.68 eV off (root mean square), where 0.5 was allowed and predicting no change gives 0.70. A change of insulator was 0.69 eV off for electrons, against 0.64, and 0.87 for holes, against 0.92. Without silica, both were about twice as far off as predicting no change. Against internal photoemission, the conduction edges of insulators other than silica lay 0.5 eV too low on silicon, on average, and 0.5 eV too high on germanium. Barriers for holes were 0.7 eV too high on average, and Al₂O₃'s and HfO₂'s on silicon 0.9 to 2.3 eV too high. Nine of the alloy channels weren't compared, SiGe among them. The channel's gap, which the barrier for electrons subtracts, is unchecked, as are the density, the permittivity and the bonds.", "properties": {}}, "caveats": ["By our own rule, a cell is partly crystallised if its cations' strongest Bragg peak is over half a perfect crystal's. Glassy ones have 0.15 to 0.4 of it, and some lie between.", "The hybrid's gaps of these glasses can miss those of real films by about 2 eV either way. Silica's is 9.9 eV against a measured 8.9 (Afanas'ev and Stesmans, 2000)."], "quench_ps": 13.8, "partly_crystallised": false, "density_g_cm3": 5.22, "optical_permittivity_zz": 3.59, "gap_ev": {"r2scan": 2.579, "hse06": 3.453, "dielectric_dependent_pbe0": 4.406, "dielectric_dependent_pbe0_with_vibrations": 4.244}, "cations": {"Al": {"anions_around": 4.0, "median_bond_angstrom": 1.783}, "Ba": {"anions_around": 5.125, "median_bond_angstrom": 2.679}}, "largest_force_left_ev_angstrom": 0.051, "structure_from_learned_potential": {"lattice_angstrom": [[12.598, 0.0, 0.0], [0.0, 12.598, 0.0], [0.0, 0.0, 12.598]], "sites_fractional": [["Ba", 0.1211, 0.2827, 0.3937], ["Ba", 0.42, 0.9935, 0.6982], ["Ba", 0.8419, 0.2498, 0.8897], ["O", 0.5347, 0.908, 0.4083], ["O", 0.8986, 0.5378, 0.2517], ["O", 0.5583, 0.5908, 0.9138], ["O", 0.359, 0.0442, 0.2127], ["O", 0.0433, 0.2732, 0.8866], ["Al", 0.6838, 0.422, 0.6434], ["O", 0.0157, 0.0364, 0.1637], ["Ba", 0.4445, 0.5688, 0.7307], ["O", 0.2903, 0.9589, 0.5103], ["O", 0.5611, 0.3749, 0.6945], ["O", 0.0849, 0.6852, 0.7921], ["Ba", 0.2591, 0.4318, 0.0496], ["O", 0.037, 0.8788, 0.6178], ["O", 0.1596, 0.3114, 0.1945], ["O", 0.0178, 0.805, 0.2091], ["O", 0.6372, 0.2144, 0.9431], ["Ba", 0.9976, 0.3046, 0.6755], ["O", 0.8967, 0.296, 0.3499], ["O", 0.7003, 0.4199, 0.5009], ["Ba", 0.3254, 0.4977, 0.3556], ["Ba", 0.7668, 0.9153, 0.9441], ["Ba", 0.038, 0.0489, 0.9064], ["O", 0.8063, 0.2634, 0.094], ["O", 0.7172, 0.8196, 0.5204], ["Ba", 0.5492, 0.6012, 0.1309], ["Ba", 0.5018, 0.3709, 0.9075], ["Ba", 0.0832, 0.6111, 0.2531], ["O", 0.6643, 0.6092, 0.298], ["Ba", 0.3836, 0.334, 0.5885], ["O", 0.7309, 0.0277, 0.4046], ["Al", 0.6517, 0.9403, 0.4815], ["Ba", 0.8638, 0.9818, 0.6322], ["O", 0.259, 0.8201, 0.9907], ["Al", 0.6682, 0.2475, 0.0769], ["Ba", 0.3084, 0.8468, 0.1829], ["O", 0.4083, 0.5584, 0.5273], ["Ba", 0.6112, 0.6096, 0.4842], ["O", 0.6147, 0.144, 0.156], ["Ba", 0.7429, 0.5761, 0.8636], ["O", 0.9491, 0.1448, 0.5627], ["O", 0.1987, 0.0361, 0.7838], ["O", 0.8159, 0.9117, 0.1706], ["Ba", 0.4082, 0.0755, 0.4005], ["Ba", 0.8257, 0.7365, 0.3092], ["O", 0.7823, 0.7608, 0.8168], ["O", 0.3504, 0.2421, 0.0197], ["O", 0.1928, 0.2675, 0.6189], ["Ba", 0.979, 0.38, 0.132], ["Ba", 0.1128, 0.4936, 0.8288], ["O", 0.3592, 0.283, 0.3969], ["Ba", 0.2541, 0.2341, 0.8249], ["Ba", 0.445, 0.7779, 0.9287], ["Ba", 0.927, 0.7055, 0.6663], ["O", 0.0073, 0.5058, 0.6433], ["Ba", 0.4433, 0.2788, 0.2051], ["O", 0.6171, 0.0056, 0.6041], ["Ba", 0.6094, 0.9419, 0.2223], ["O", 0.2341, 0.7194, 0.3698], ["O", 0.4032, 0.7735, 0.7004], ["Ba", 0.8431, 0.1156, 0.2401], ["Ba", 0.7794, 0.2176, 0.4885], ["Ba", 0.7352, 0.4231, 0.2681], ["O", 0.8521, 0.0606, 0.8233], ["Ba", 0.387, 0.784, 0.4856], ["O", 0.6878, 0.5617, 0.676], ["Ba", 0.6268, 0.8076, 0.7047], ["Ba", 0.4773, 0.0806, 0.9877], ["Ba", 0.6327, 0.1675, 0.7405], ["O", 0.0834, 0.5312, 0.0387], ["Ba", 0.1992, 0.1337, 0.1296], ["Ba", 0.0789, 0.7315, 0.9924], ["O", 0.3932, 0.4926, 0.1747], ["O", 0.9839, 0.6861, 0.449], ["O", 0.3121, 0.4474, 0.8252], ["O", 0.4934, 0.8061, 0.1235], ["Ba", 0.157, 0.5994, 0.552], ["O", 0.1238, 0.4731, 0.4096], ["O", 0.5516, 0.9393, 0.8569], ["O", 0.6053, 0.3701, 0.1062], ["Ba", 0.1431, 0.0689, 0.595], ["Ba", 0.2023, 0.8343, 0.7511], ["Al", 0.9555, 0.9106, 0.1389], ["O", 0.4411, 0.1725, 0.7789], ["Ba", 0.0868, 0.8539, 0.4116], ["O", 0.9601, 0.8922, 0.9997], ["O", 0.7798, 0.3352, 0.7014], ["Ba", 0.9126, 0.4892, 0.4593]]}, "structure_after_r2scan": {"lattice_angstrom": [[12.54, -0.258, 0.133], [-0.258, 12.667, 0.219], [0.133, 0.219, 12.703]], "sites_fractional": [["Ba", 0.1572, 0.2882, 0.3984], ["Ba", 0.4071, 0.0089, 0.6945], ["Ba", 0.8484, 0.243, 0.8903], ["O", 0.5275, 0.9337, 0.4113], ["O", 0.8825, 0.5449, 0.274], ["O", 0.5459, 0.6115, 0.906], ["O", 0.3524, 0.0453, 0.2024], ["O", 0.0505, 0.2538, 0.8625], ["Al", 0.6998, 0.4152, 0.6408], ["O", 0.0064, 0.0369, 0.137], ["Ba", 0.4184, 0.5766, 0.7417], ["O", 0.2834, 0.9585, 0.5019], ["O", 0.5841, 0.4404, 0.7196], ["O", 0.0827, 0.6736, 0.802], ["Ba", 0.251, 0.4304, 0.0537], ["O", 0.0405, 0.8746, 0.6224], ["O", 0.1588, 0.2978, 0.1945], ["O", 0.0108, 0.8127, 0.2184], ["O", 0.635, 0.2228, 0.949], ["Ba", 0.0096, 0.2908, 0.665], ["O", 0.875, 0.2979, 0.3481], ["O", 0.6717, 0.393, 0.5051], ["Ba", 0.3406, 0.5279, 0.3488], ["Ba", 0.7639, 0.8967, 0.9455], ["Ba", 0.0379, 0.0395, 0.9049], ["O", 0.8125, 0.2648, 0.088], ["O", 0.6869, 0.8118, 0.5149], ["Ba", 0.5573, 0.6093, 0.1256], ["Ba", 0.5058, 0.3773, 0.9107], ["Ba", 0.074, 0.6205, 0.2631], ["O", 0.6388, 0.6085, 0.3129], ["Ba", 0.4166, 0.3398, 0.5769], ["O", 0.7422, 0.0171, 0.3969], ["Al", 0.6503, 0.9432, 0.4792], ["Ba", 0.8649, 0.9687, 0.6395], ["O", 0.2541, 0.8109, 0.9971], ["Al", 0.6722, 0.2563, 0.0792], ["Ba", 0.3065, 0.8444, 0.1842], ["O", 0.4029, 0.5619, 0.5372], ["Ba", 0.6121, 0.6047, 0.5054], ["O", 0.6136, 0.1536, 0.1637], ["Ba", 0.722, 0.5728, 0.8376], ["O", 0.9568, 0.1301, 0.5608], ["O", 0.2113, 0.0319, 0.7845], ["O", 0.8082, 0.9055, 0.1685], ["Ba", 0.3997, 0.0822, 0.3868], ["Ba", 0.8169, 0.7361, 0.321], ["O", 0.7733, 0.7608, 0.7993], ["O", 0.3583, 0.2409, 0.0089], ["O", 0.2095, 0.2652, 0.6068], ["Ba", 0.9683, 0.3799, 0.1698], ["Ba", 0.0957, 0.4815, 0.8399], ["O", 0.3675, 0.2982, 0.3867], ["Ba", 0.2639, 0.2385, 0.8145], ["Ba", 0.439, 0.7905, 0.9303], ["Ba", 0.9301, 0.6893, 0.6657], ["O", 0.0244, 0.4909, 0.6461], ["Ba", 0.4409, 0.2925, 0.1981], ["O", 0.6359, 0.0087, 0.6017], ["Ba", 0.6135, 0.9461, 0.2253], ["O", 0.2455, 0.7222, 0.3643], ["O", 0.398, 0.7818, 0.7011], ["Ba", 0.8465, 0.1159, 0.2367], ["Ba", 0.7759, 0.2008, 0.4954], ["Ba", 0.7144, 0.4233, 0.2893], ["O", 0.8475, 0.0508, 0.8296], ["Ba", 0.3926, 0.7929, 0.4891], ["O", 0.7677, 0.543, 0.6359], ["Ba", 0.6119, 0.8256, 0.7078], ["Ba", 0.477, 0.0803, 0.0123], ["Ba", 0.6376, 0.1459, 0.7568], ["O", 0.0773, 0.5247, 0.0576], ["Ba", 0.1936, 0.1324, 0.1177], ["Ba", 0.0723, 0.7201, 0.9977], ["O", 0.3987, 0.4946, 0.1652], ["O", 0.9874, 0.6806, 0.4564], ["O", 0.2954, 0.4474, 0.841], ["O", 0.4971, 0.8158, 0.1191], ["Ba", 0.1683, 0.5891, 0.551], ["O", 0.1354, 0.4768, 0.3998], ["O", 0.5423, 0.9637, 0.8507], ["O", 0.6157, 0.3799, 0.1048], ["Ba", 0.1463, 0.0656, 0.5974], ["Ba", 0.1971, 0.8283, 0.7544], ["Al", 0.9483, 0.9062, 0.1354], ["O", 0.4487, 0.1976, 0.7271], ["Ba", 0.0917, 0.8511, 0.4189], ["O", 0.9528, 0.875, 0.9999], ["O", 0.7766, 0.31, 0.6909], ["Ba", 0.9099, 0.4807, 0.4733]]}, "run_times": ["r²SCAN and HSE06 on the channel's crystal in our DFT code (8 atoms): 9 s on 16 vCPUs (AMD EPYC).", "melt and quench of the insulator on the channel with PET-MAD, 10 runs (224 atoms): 1,089 to 1,549 s each on 16 vCPUs (AMD EPYC).", "r²SCAN relaxation of the stack in our DFT code, 10 runs (224 atoms): 145 to 500 s each on 16 vCPUs (AMD EPYC, Intel Xeon).", "melt, quench and vibrations of the glass with PET-MAD, on its energy's gradient, 6 runs (90 atoms): 2,786 to 3,396 s each on 4 vCPUs (AMD EPYC).", "r²SCAN relaxation of the glass in our DFT code, 6 runs (90 atoms): 159 to 559 s each on 16 vCPUs (AMD EPYC).", "levels of the glass in our DFT code, once with HSE06 and twice with dielectric-dependent PBE0, 6 runs (90 atoms): 265 to 442 s each on 16 vCPUs (AMD EPYC)."]}